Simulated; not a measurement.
{"material": "amorphous Ta₅₆Nb₃₀Ge₁₄ oxide", "nominal_atomic_percent": {"Ge": 4.08, "Nb": 8.75, "O": 70.85, "Ta": 16.33}, "how_its_cells_were_made": "The learned potential PET-MAD-S 1.6 cooled 6 melts of about 101 atoms (starting temperature 4100 to 4500 K) at 90 to 98 K/ps, with its pressure corrected to DFT's, to 45% of their starting temperature, and then to 300 K in a few ps. VASP, in r²SCAN+rVV10 without spin, then relaxed each glass's atoms and volume at 0 K. Springs kept the hot anions from pairing. So fast a quench leaves more disorder than a real glass has, and the composition may really crystallise or unmix.", "cell": "Number 4 of 6. One cell's values scatter about the glass's.", "atoms_in_the_cell": {"Ge": 5, "Nb": 8, "O": 70, "Ta": 16}, "structure": {"method": "A learned potential's quench, last relaxed in r²SCAN+rVV10 by our DFT code.", "cubic_cell_side_angstrom": 11.365, "positions_angstrom": {"Ge": [[5.85, 1.45, 2.85], [6.93, 6.2, 9.59], [0.99, 3.64, 10.31], [7.03, 9.05, 10.93], [3.41, 5.42, 5.83]], "Nb": [[8.63, 7.28, 3.08], [5.1, 5.54, 3.32], [9.45, 0.26, 7.48], [2.81, 9.86, 4.16], [2.18, 10.39, 1.16], [11.1, 1.39, 0.94], [1.46, 1.54, 8.21], [9.46, 8.68, 6.45]], "O": [[8.16, 4.33, 6.28], [1.48, 10.6, 2.87], [1.09, 6.26, 0.86], [1.53, 3.47, 8.66], [7.68, 3.8, 0.18], [0.23, 2.05, 10.52], [5.42, 7.22, 2.77], [9.05, 3.1, 8.85], [7.49, 8.72, 2.74], [3.32, 5.58, 4.07], [4.7, 1.75, 1.56], [4.15, 4.91, 1.7], [1.44, 8.55, 1.28], [9.71, 0.15, 0.83], [1.9, 1.23, 1.13], [5.82, 5.69, 10.84], [3.74, 3.73, 6.14], [8.57, 5.73, 9.97], [3.26, 0.32, 4.48], [1.88, 8.07, 3.81], [5.61, 10.31, 6.62], [8.5, 5.87, 1.87], [9.87, 10.89, 9.35], [9.17, 8.62, 4.73], [6.17, 7.77, 6.32], [2.73, 9.46, 5.98], [6.56, 4.43, 2.85], [1.99, 2.93, 4.0], [3.71, 11.2, 11.34], [6.92, 10.51, 10.01], [11.2, 8.48, 10.5], [7.97, 6.35, 4.5], [11.18, 7.77, 6.68], [10.47, 10.46, 6.51], [1.71, 10.94, 8.45], [11.03, 4.74, 10.48], [8.21, 9.94, 7.43], [3.13, 6.35, 10.6], [7.56, 0.98, 7.99], [4.65, 9.07, 4.45], [8.6, 7.1, 7.04], [10.99, 1.52, 7.87], [6.03, 11.08, 3.0], [5.57, 5.41, 5.23], [7.44, 2.05, 2.48], [6.81, 7.93, 9.6], [10.51, 7.67, 2.71], [9.13, 1.64, 6.21], [1.65, 5.44, 6.23], [2.76, 1.36, 9.71], [11.01, 3.41, 5.6], [2.33, 3.67, 0.07], [9.6, 3.86, 3.3], [4.8, 0.24, 8.79], [5.77, 9.07, 0.75], [4.06, 9.15, 8.39], [11.27, 1.94, 2.72], [3.71, 9.69, 2.24], [3.75, 6.9, 6.69], [0.58, 5.31, 3.38], [2.33, 1.57, 6.61], [0.53, 10.83, 0.14], [1.15, 6.74, 9.07], [2.58, 9.17, 10.63], [9.86, 2.98, 0.77], [8.67, 8.99, 0.16], [5.06, 2.27, 4.19], [4.58, 3.18, 10.63], [6.46, 5.56, 8.06], [10.52, 4.97, 7.63]], "Ta": [[1.54, 7.51, 10.84], [0.88, 7.06, 2.62], [8.15, 3.79, 2.05], [4.47, 8.72, 6.54], [3.47, 1.83, 0.13], [3.29, 10.6, 9.4], [4.17, 4.93, 11.24], [0.49, 6.21, 7.43], [0.06, 3.54, 3.81], [6.48, 10.91, 8.19], [5.65, 9.26, 2.66], [9.54, 3.38, 6.93], [3.31, 2.2, 5.03], [7.06, 6.12, 6.3], [10.18, 10.02, 10.91], [9.24, 4.02, 10.44]]}}, "density": {"method": "The volume that VASP's r²SCAN+rVV10 gave after the learned potential's quench.", "known_error": "It was 4% from the measured density (root mean square) in 45 oxide glasses and dense films.", "g_per_cm3": 5.79}, "thermal_conductivity": {"method": "Calculated by the harmonic theory of Allen and Feldman, in r²SCAN+rVV10 without spin, by our plane-wave PAW DFT code. That relaxed the cell's atoms again at its volume, to 0.003 eV/Å, and found its force constants by perturbation theory, at 500 eV and Γ. They were interpolated to 4×4×4 wavevectors, with the long-ranged forces of the Born charges. A mode's diffusivity sums its couplings to the others by the heat flux, and we gave that sum's delta function a Gaussian's standard deviation of 1.1 meV, which is four spacings of the lower half of the modes. The modes have Bose–Einstein statistics, and the structure is frozen at every temperature. Anharmonicity, the long free paths of sound waves, any electrons' heat and a film's interfaces are left out.", "known_error": "It usually reads low, and it failed its check on films. For about 55 bulk oxide glasses at room temperature, it gave a median 0.8 of the measured value, and 0.65 to 1.1 for eight in ten. About a quarter of those were measured as diffusivities, which we multiplied by our own heat capacities. For 19 oxide and nitride films the median was 0.8 too, but that range was 0.5 to 1.6, and it predicted the changes between one laboratory's films no better than assuming none. In–Zn and In–Ga–Zn oxides read 0.45 to 0.75, and no oxide of Hf or Zr could be checked. Other temperatures are nearly unchecked, and the cold values can be much lower still, as Si₃N₄'s was at 100 K.", "at_300_k_w_per_m_k": 0.666, "along_x_y_and_z_at_300_k_w_per_m_k": [0.644, 0.725, 0.631], "by_temperature_w_per_m_k": {"100 K": 0.367, "150 K": 0.486, "200 K": 0.566, "250 K": 0.624, "300 K": 0.666, "400 K": 0.722, "500 K": 0.755, "600 K": 0.776}}, "dielectric_response": {"method": "Perturbation theory in r²SCAN+rVV10 by our DFT code, on a shifted 2×2×2 mesh, with the ions' part from the harmonic modes at Γ. One soft mode can dominate that part in a cell.", "known_error": "These weren't themselves checked against measurements. In 356 oxide cells both constants were a median 2% above those of a method in VASP, whose static constant erred by about 25% against measured oxides. That one was 1.6 to 1.8 times too high for five of nine films with much La or Zr, and only 0.4 to 0.6 of the four highest measured constants, those of Nb₂O₅, SrTa₂O₆, LaLuO₃ and a bismuth borate.", "electronic_dielectric_constant": 3.97, "static_dielectric_constant": 16.4, "mean_born_charges_e": {"Ge": 4.0, "Nb": 5.84, "O": -2.36, "Ta": 6.17}}, "run_times": ["r²SCAN+rVV10 relaxation, perturbation theory with a field and Allen–Feldman sums in our DFT code (99 atoms): 626 s on 16 vCPUs (AMD EPYC)."]}